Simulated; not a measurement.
{"formula": "SrBiGaO4", "space_group": "Cmcm", "property": "orbital make-up of the electronic states", "method": {"name": "r²SCAN, with Löwdin's projections of the states", "program": "our DFT code", "known_error": "In our tests on 61 crystals, our DFT code and VASP agreed within 0.05 eV on a centre and 1 point on a share nine times in ten, but another choice of orbitals often changes a share by 10 to 60% of itself, and typically moves a centre by 0.1 eV, or by 0.3 for an early metal's d and 0.7 for a metal's p."}, "notes": ["Our DFT code projects the states on free atoms' orbitals, made orthogonal by Löwdin's method, and our own script averages over energy, so counts and shares are approximate.", "A shell's centre is the mean energy of the middle 80% of its filled states, over all its element's atoms, and its marks are the means around their 10% and 90% points. Its count includes its share of the bonds, so a formally empty shell has one too.", "What a shell has below the lowest energy that is counted, as in the 2s bands of N, O and F, is left out, so its count can be short.", "Energies are from the valence-band top, and states are counted down to −12 eV, or −17 for Bi 6s and Ga 4s. A shell may have gaps between its marks, so its centre is a mean and needn't be a level. Weight in a distant band can pull a mark far out, and the centre too.", "The shares of the highest filled and the lowest empty state are means over any states that are degenerate with them. Those within 0.3 eV can differ, since a flatter band nearby can outweigh that state.", "The rest of the states lies in shells that aren't named, such as most elements' outer s, or in no orbital, as between the atoms. Most metals' empty p shells aren't projected on, so their neighbours' counts and shares take in part of that weight.", "The empty d shell of Sr is projected on for the shares, and not for the counts.", "The d shell of Sr is wide enough to take in part of the neighbours' states, so its weight in the filled states can be too high.", "These states are calculated without spin–orbit coupling, which would split Bi 6p.", "The remaining notes are on the crystal's structure and ground state.", "With spin–orbit coupling a gap in r²SCAN is usually too narrow, so it needn't be nearer the real one than the gap without."], "values": {"filled_shells": {"Bi 6s": {"electrons_per_atom": 1.7, "centre_eV": -8.71, "lower_mark_eV": -10.0, "upper_mark_eV": -1.3}, "Bi 6p": {"electrons_per_atom": 1.4, "centre_eV": -3.7, "lower_mark_eV": -5.0, "upper_mark_eV": -1.5}, "Ga 4s": {"electrons_per_atom": 0.5, "centre_eV": -5.57, "lower_mark_eV": -7.2, "upper_mark_eV": -3.8}, "Ga 4p": {"electrons_per_atom": 0.8, "centre_eV": -3.52, "lower_mark_eV": -5.3, "upper_mark_eV": -1.4}, "O 2p": {"electrons_per_atom": 5.1, "centre_eV": -2.49, "lower_mark_eV": -4.9, "upper_mark_eV": -0.8}}, "shares_within_0.3_eV_of_the_valence_band_top_percent": {"O 2p": 78, "Bi 6s": 11, "Bi 6p": 5, "Ga 4p": 1, "Sr 4d": 1, "the rest": 4}, "shares_within_0.3_eV_of_the_conduction_band_bottom_percent": {"Bi 6p": 59, "Ga 4p": 12, "O 2p": 11, "Sr 4d": 6, "the rest": 12}, "shares_of_the_highest_filled_state_percent": {"O 2p": 77, "Bi 6s": 13, "Bi 6p": 5, "Ga 4p": 1, "the rest": 3}, "shares_of_the_lowest_empty_state_percent": {"Bi 6p": 61, "Ga 4p": 14, "O 2p": 9, "Sr 4d": 5, "the rest": 11}}, "structure": {"cell": {"a": 6.179, "b": 9.577, "c": 7.538}, "sites": [["Sr", "4a", 0, 0, 0], ["Bi", "4c", 0, 0.3252, 0.25], ["Ga", "4c", 0, 0.6396, 0.25], ["O", "8f", 0, 0.2622, 0.5464], ["O", "8g", 0.2205, 0.4983, 0.25]], "relaxed_in": "r²SCAN", "starting_structure": "a calculated one from the Alexandria database"}, "ground_state": {"method": "r²SCAN", "program": "our DFT code", "energy_above_hull_meV_per_atom": 106, "magnetic_order": "none"}, "notes_on_the_results": {"notes": ["The remaining notes are on the crystal's structure and ground state.", "Without spin–orbit coupling, a wide gap in r²SCAN of an oxide of Bi is typically within about 10% of the measured edge of absorption."]}, "run_times": {"this_property": ["Our DFT code, r²SCAN single point with density of states, 2 runs (14 atoms, 100 k-points, 968-point k-mesh for the density of states): 19 to 26 s each on 16 vCPUs (AMD EPYC).", "Of these, the runs added for the analysis of the shells (methods run: r²SCAN) used 6.9 vCPU-minutes.", "Of these, the runs added for the analysis of the band edges (methods run: r²SCAN) used 5.1 vCPU-minutes.", "A calculation may also rest on runs that weren't added for it."]}}